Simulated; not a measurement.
{"formula": "Cu(SCN)2", "space_group": "P-1", "property": "magnetic ground state among collinear orders", "method": {"name": "r²SCAN+rVV10", "program": "dft", "known_error": "On insulators without a U in our tests, it told rightly whether a magnet has a net moment or is an antiferromagnet in 124 of 135, missed measured ordered moments by 0.4 μB on average, and gave an order to 9 of 22 that really have none."}, "notes": ["The moments are spins alone, and a site's is that within a sphere whose radius is about 0.4 of its atom's shortest bond.", "Without a U, the gap in r²SCAN+rVV10 of a compound with moments on an open d shell can be several times too narrow."], "caution": "Some of these results are doubtful; see the notes after them.", "structure": {"cell": {"a": 3.829, "b": 5.47, "c": 6.006, "alpha": 79.43, "beta": 85.27, "gamma": 71.05}, "sites": [["Cu", "1a", 0, 0, 0], ["C", "2i", 0.2268, 0.5131, 0.7868], ["N", "2i", 0.1621, 0.7196, 0.8379], ["S", "2i", 0.3232, 0.225, 0.7145]], "relaxed_in": "r²SCAN+rVV10", "starting_structure": "a measured one from the Crystallography Open Database"}, "values": {"magnetic_order": "antiferromagnetic", "kind_of_order_is_decided_in_this_method": true, "net_moment_μB_per_formula_unit": 0.0, "site_moments_μB": {"Cu": [0.48, -0.48], "S": [0.04, -0.04]}, "list_of_orders": [{"order": "the ground state's order (spins opposed in all of the Cu–Cu pairs at 3.85 Å, all at 5.43 Å and all at 5.99 Å)", "energy_meV_per_magnetic_atom": -9.5}, {"order": "spins opposed in all of the Cu–Cu pairs at 3.85 Å, all at 5.43 Å and half at 5.99 Å", "energy_meV_per_magnetic_atom": -9.3}, {"order": "spins opposed in all of the Cu–Cu pairs at 3.85 Å, all at 5.43 Å and none at 5.99 Å", "energy_meV_per_magnetic_atom": -9.1}, {"order": "spins opposed in half of the Cu–Cu pairs at 3.85 Å, all at 5.43 Å and all at 5.99 Å", "energy_meV_per_magnetic_atom": -8.6}, {"order": "parallel spins", "energy_meV_per_magnetic_atom": 0}]}, "measured": ["The measured magnetic order is antiferromagnetic, in a G-type pattern, at 1.4 K, by neutron diffraction, on a powder (Cliffe et al., arXiv:1710.04889, 2017).", "The measured ordered moment of its Cu atoms is 0.3 μB, at 1.4 K, by neutron diffraction, on a powder (Cliffe et al., arXiv:1710.04889, 2017).", "A real order can be non-collinear, or repeat over a longer distance than any of the few arrangements that are calculated.", "An ordered moment that is measured by neutrons includes the orbital part, and in an antiferromagnet is lowered by zero-point fluctuations of the spins, while a calculated one is the spin within a sphere."], "ground_state": {"method": "r²SCAN+rVV10", "program": "dft", "energy_above_hull_meV_per_atom": 341}, "notes_on_the_results": {"notes": ["By their coarse meshes of k-points, the list's energies can be several meV off.", "Spins are opposed in all of the Cu–Cu pairs at 3.83 Å and in all at 5.47 Å. The spins form alternating (111) layers, 3.2 Å apart.", "This is the lowest state found from 13 collinear starts. The list's distances and energies, per Cu, are from rougher runs with fewer k-points, on the structure relaxed from parallel spins. With the two compared states relaxed and with the full k-points, this state lies 18.6 meV per Cu below parallel spins. The list leaves out further states, from −8.6 up."]}}